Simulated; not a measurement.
{"formula": "Na2GaAlS4", "space_group": "I-4", "property": "relaxed structure and formation energy", "method": {"name": "r²SCAN", "program": "dft", "known_error": "On compounds other than oxides and halides in our tests, it missed measured formation enthalpies by 0.06 eV per atom and volumes by 1.6% on average. Its competing phases and elements may have used any of our builds. Put on one zero, their energies agreed within 0.13 meV per atom in nine of ten, but about one magnetic run in fifty ended in another state."}, "notes": ["A learned potential took the relaxation's first steps, and DFT finished it. No distortion of lower symmetry was looked for, except any that an order of spins or orbitals brings, so the crystal may be unstable against one.", "The hull is built from a list of measured and predicted phases of these elements, in the same method. Most of those were relaxed by a learned potential and then loosely by DFT, which in a few left the potential's cell as it was.", "A label such as Na1 counts that element's sites, in the structure's order.", "Our list of phases has no other structure of this formula, so none was compared.", "The gap in r²SCAN is typically 20 to 30% too narrow, by our tests."], "structure": {"cell": {"a": 6.303, "c": 9.111}, "sites": [["Na", "2a", 0, 0, 0], ["Na", "2c", 0, 0.5, 0.25], ["Ga", "2b", 0, 0, 0.5], ["Al", "2d", 0, 0.5, 0.75], ["S", "8g", 0.1852, 0.2505, 0.6272]], "relaxed_in": "r²SCAN", "before_relaxation": {"source": "a calculated one from the Open Quantum Materials Database", "space_group": "I-4", "cell": {"a": 6.297, "c": 9.31}, "sites": [["Na", "2a", 0, 0, 0], ["Na", "2c", 0, 0.5, 0.25], ["Ga", "2b", 0, 0, 0.5], ["Al", "2d", 0, 0.5, 0.75], ["S", "8g", 0.1863, 0.2514, 0.6273]]}}, "values": {"formation_energy_eV_per_atom": -1.277, "energy_above_hull_meV_per_atom": 1, "cohesive_energy_eV_per_atom": 3.83, "band_gap_eV": 3.8, "gap_is_direct": true, "least_direct_gap_eV": 3.8, "density_g_per_cm3": 2.49, "volume_Å3_per_atom": 22.62, "magnetic_order": "none", "dimensions_of_bonding": 3, "is_polar": false, "nearest_neighbours_Å": {"Al–S": 2.26, "Ga–S": 2.28, "Na–S": 2.77}, "neighbours": {"Na1": "4 S at 2.78 Å [NaS₄, with angles of 100 and 131°]", "Na2": "4 S at 2.77 Å [NaS₄, with angles of 99 and 132°]", "Ga": "4 S at 2.28 Å [GaS₄ tetrahedron, angles 105 to 119°]", "Al": "4 S at 2.26 Å [AlS₄ tetrahedron, angles 104 to 121°]", "S": "1 Al at 2.26 Å, 1 Ga at 2.28 Å (Al–S–Ga 118°) and 2 Na at 2.77 and 2.78 Å"}, "shortest_distances_of_other_pairs_Å": {"Na–Na": 3.89, "Na–Ga": 3.89, "Na–Al": 3.89, "Ga–Al": 3.89}, "lowest_mixture_of_other_formulas": [{"formula": "NaAlS2", "space_group": "I-42d", "share_of_atoms": 0.5, "formation_energy_eV_per_atom": -1.421, "structure_is_from": "OQMD"}, {"formula": "NaGaS2", "space_group": "I-42d", "share_of_atoms": 0.5, "formation_energy_eV_per_atom": -1.134, "structure_is_by_analogy": true}], "energy_above_that_mixture_meV_per_atom": 1}, "notes_on_the_results": {"notes": ["Through its 4 S, each Na shares corners with 4 Na (Na–S–Na 89°), 4 Ga and 4 Al. Through its 4 S, Ga shares corners with 8 Na and 4 Al. Through its 4 S, Al shares corners with 8 Na and 4 Ga.", "The formation energy is relative to bcc Na, α-Ga, fcc Al and orthorhombic S₈.", "The relaxed crystal is itself among the listed phases, one from OQMD.", "No moments survive from a start with parallel spins.", "The band gap is direct, at Γ."]}, "run_times": {"relaxation_and_ground_state": ["The learned potential PET-MAD, first guess at the structure, which DFT may not use (8 atoms): 11 s on 4 vCPUs (Intel Xeon).", "r²SCAN single point, 2 runs (8 atoms): 6 s (4×4×4 k-mesh, spin-polarised) and 14 s (6×6×6 k-mesh) on 4 vCPUs.", "r²SCAN relaxation (8 atoms, 4×4×4 k-mesh, 4 steps): 10 s on 4 vCPUs (Intel Xeon).", "r²SCAN single point with band energies, 2 runs (8 atoms, 4×4×4 k-mesh): 3 s (bands at 3 k-points) and 9 s (bands at 62 k-points) on 4 vCPUs (AMD EPYC).", "Together these used 3.5 vCPU-minutes."]}}